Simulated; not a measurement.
{"formula": "PbVWO6", "space_group": "C2", "property": "magnetic ordering temperature, exchange couplings and magnons", "method": {"name": "r²SCAN+U (U = 1 eV on V and 3 eV on W) fit to collinear orders' energies, with a classical Monte Carlo", "program": "The DFT code and UppASD 6.0.2", "known_error": "On oxides and fluorides with a U it was mostly too low, and came within a quarter of the measured ordering temperature for 7 of 9 in our first test but only 1 of 11 in a second, where it gave 0.1 to 2 times the measured one, and it was far too high for a ferromagnetic iodide."}, "notes": ["These values belong to the calculated collinear order, which may well not be the real one, and another order would have others.", "The couplings are from the energies of collinear orders, with the relaxed crystal held. 20 runs were made, in cells of up to 36 atoms. The k-meshes have 18 to 48 points.", "The Curie–Weiss temperature is much rougher than an ordering temperature, and can have the wrong sign where couplings compete.", "A coupling's neighbours are the number of such pairs that an atom of its first site has, on average.", "With the same couplings, quantum spins S would have mean-field and Curie–Weiss temperatures (S + 1)/S times as large as these classical ones.", "With a U the couplings and magnons may still be too strong. Classical spins order too low, which can hide that in the temperature.", "The values leave out spin–orbit coupling.", "The remaining notes are on the crystal's structure and ground state.", "r²SCAN+U can choose the wrong magnetic order, or give one to a crystal that really has none.", "A U can give moments to a compound with one d electron that really has none, as it does the metal SrVO₃, and VO₂, whose ions really pair."], "caution": "The crystal's structure or ground state is in some doubt; see the notes after the results.", "structure": {"cell": {"a": 5.078, "b": 9.065, "c": 5.338, "beta": 91.36}, "sites": [["Pb", "2a", 0, 0, 0], ["V", "2b", 0, 0.3328, 0.5], ["W", "2b", 0, 0.658, 0.5], ["O", "4c", 0.1162, 0.4967, 0.2999], ["O", "4c", 0.1955, 0.1852, 0.2929], ["O", "4c", 0.1981, 0.7996, 0.3031]], "relaxed_in": "r²SCAN+U (U = 1 eV on V and 3 eV on W)", "starting_structure": "a calculated one from the Alexandria database"}, "values": {"curie_temperature_K": 9.6, "mean_field_temperature_K": 15, "curie_weiss_temperature_K": 15, "model_keeps_the_order": true, "magnon_bandwidth_meV": 12, "spin_wave_stiffness_meV_Å2": 19, "exchange_stiffness_pJ_per_m": 0.06, "mean_spins_with_what_they_induce_μB": {"V": 1.0}, "chief_couplings": [{"pair": "V–V", "distance_Å": 5.08, "neighbours": 2, "J_meV": 0.56}, {"pair": "V–V", "distance_Å": 5.2, "neighbours": 4, "J_meV": 0.68}, {"pair": "V–V", "distance_Å": 5.34, "neighbours": 2, "J_meV": 0.08}, {"pair": "V–V", "distance_Å": 7.28, "neighbours": 2, "J_meV": 0.01}, {"pair": "V–V", "distance_Å": 7.41, "neighbours": 4, "J_meV": 0.02}, {"pair": "V–V", "distance_Å": 7.45, "neighbours": 2, "J_meV": -0.13}, {"pair": "V–V", "distance_Å": 7.49, "neighbours": 4, "J_meV": 0.03}]}, "ground_state": {"method": "r²SCAN+U", "program": "dft", "energy_above_hull_meV_per_atom": 43, "magnetic_order": "ferromagnetic", "kind_of_order_is_decided_in_this_method": false}, "notes_on_the_results": {"notes": ["They are fitted to E = −Σ J e·e over pairs of unit vectors, so a positive J favours parallel spins. There are 7 couplings, out to 7.5 Å, which take in those of longer bonds. The fit misses the energies by 0.01 meV per spin, where those energies span 2.9 meV per spin.", "All of one atom's couplings add up to: V +3.96 meV.", "In the model this order is stable against every small turn, so no spiral, canting or other order lies lower.", "The magnons are from linear spin-wave theory without anisotropy. Their stiffness is the geometric mean of three principal values that run from 2.6 to 60 meV Å².", "The remaining notes are on the crystal's structure and ground state.", "The magnetic order is undecided, since the lowest states are too close to rank with confidence.", "The gap depends on the order: in r²SCAN+U and on the same k-points, another state, with opposed spins and no net moment, has a gap that is 0.18 eV wider."]}, "run_times": {"this_property": ["r²SCAN+U single point, 6 runs (18 atoms, spin-polarised): from 50 s (36 k-points) to 65 s (48 k-points) on 4 vCPUs (Intel Xeon), summing to 5.8 min.", "r²SCAN+U single point, 14 runs (spin-polarised): from 7 s (18 atoms, 36 k-points) to 65 s (36 atoms, 18 k-points) on 16 vCPUs, summing to 7.0 min.", "UppASD, classical Heisenberg Monte Carlo temperature scan with the model's ground state and spin waves (1 spin and 10 couplings per cell, supercells of some thousands of spins): 14 s on 16 vCPUs (Intel Xeon).", "Together these used 2.3 vCPU-hours."]}}